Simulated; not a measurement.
{"formula": "AgAlSiO4", "space_group": "I-4", "property": "piezoelectric response", "method": {"name": "r²SCAN, from the Berry phases and stresses of strained cells, the Born charges and the vibrations at Γ, at 0 K", "program": "dft", "known_error": "In our tests of r²SCAN on three crystals like wurtzite, d₃₃ was 2 to 20% from the measured one, and a soft crystal's coefficients, or those whose electrons' and atoms' parts largely cancel, can be much further off."}, "notes": ["The coefficients are the independent ones of one domain, in Voigt's notation, with x along a and y in the plane of a and b. e is for a held strain, and d for a free crystal. Both change sign in the inverted crystal.", "The remaining notes are on the crystal's structure and ground state.", "r²SCAN puts Cu's and Ag's filled d levels too high, so such a compound's gap is typically 0.8 to 1.5 eV too narrow, and can close."], "values": {"largest_longitudinal_e_C_per_m2": 0.27, "largest_longitudinal_d_pC_per_N": 3.7, "largest_shear_d_pC_per_N": 7.5, "size_of_hydrostatic_d_pC_per_N": 0.0, "largest_longitudinal_g_mV_m_per_N": 66.6, "largest_thickness_coupling_k2_percent": 1.0, "largest_shear_thickness_coupling_k2_percent": 2.9, "largest_clamped_film_e31f_C_per_m2": 0.3, "largest_harvesting_figure_GPa": 1.7, "e_C_per_m2": {"e14": -0.2, "e15": -0.09, "e31": -0.18, "e36": -0.22}, "d_pC_per_N": {"d14": -5.4, "d15": -2.4, "d31": -2.1, "d36": -6.1}, "elastic_constants_GPa": {"C11": 135, "C12": 51.0, "C13": 73.7, "C33": 122, "C44": 36.7, "C66": 35.2, "C16": 0.3}}, "structure": {"cell": {"a": 4.991, "c": 7.614}, "sites": [["Ag", "2a", 0, 0, 0], ["Al", "2b", 0, 0, 0.5], ["Si", "2c", 0, 0.5, 0.25], ["O", "8g", 0.1246, 0.2633, 0.3716]], "relaxed_in": "r²SCAN", "starting_structure": "a calculated one from the Alexandria database"}, "ground_state": {"method": "r²SCAN", "program": "dft", "energy_above_hull_meV_per_atom": 30, "magnetic_order": "none"}, "notes_on_the_results": {"notes": ["The longitudinal e is largest in size along (x, y, z) = (0.71, 0.41, 0.58), at −0.27 C/m². Of that, +0.34 comes from the electrons with the atoms held, and −0.61 from the atoms' shifts.", "A plate's most nearly longitudinal thickness vibration has a coupling k² of up to 1.0%, with the plate's normal along (x, y, z) = (0.71, 0.42, 0.56). Along it, the static permittivity with the cell held is 6.1, and the stiffness against stretching is 136 GPa. A shear thickness vibration's k² is up to 2.9%, with the normal along (x, y, z) = (0.18, 0.70, 0.69). Its motion is along (x, y, z) = (0.95, −0.31, 0.08), with an e of 0.25 C/m² in size and a stiffness at zero field of 36.9 GPa. The static permittivity along that normal is 6.3.", "In a film that its substrate holds in the plane, the transverse coefficient e₃₁,f, which is the charge on its faces for a stretch in the plane, is up to 0.30 C/m² in size, with the film's normal along (x, y, z) = (−0.31, 0.79, 0.52). With that normal, e₃₁,f is −0.30 C/m² for a stretch along (x, y, z) = (0.86, 0.00, 0.51), against −0.19 for one across that. Of the −0.30, +0.37 comes from the electrons with the atoms held, and −0.67 from the atoms' shifts, to which the vibration at 670 cm⁻¹ (40% Al, 30% Si and 30% O, by kinetic energy) gives −0.34. The harvesting figure e₃₁,f²/ε is up to 1.7 GPa, with the normal along (x, y, z) = (−0.30, 0.81, 0.50), where the film's relative permittivity is 6.1.", "In size, the largest longitudinal d is 3.7 pC/N, along (x, y, z) = (0.70, 0.42, 0.58). The largest voltage coefficient g of a plate with electrodes on its faces, which is d over the free crystal's permittivity, both along its normal, is 66.6 mV m/N, along (x, y, z) = (0.71, 0.43, 0.55). The largest shear coefficient of any cut is 7.5 pC/N in size, with the field along c, and the shear in the plane normal to the field. The crystal isn't polar, so an equal pressure on all sides gives no polarisation."]}, "run_times": {"this_property": ["r²SCAN DFPT Γ-point phonons, permittivity and Born charges with their ground state (7 atoms, 5×5×5 k-mesh, further k-points of its own for the field's response): 13 s on 16 vCPUs (Intel Xeon).", "r²SCAN single point with Berry-phase polarisation, 5 runs (7 atoms, 5×5×5 k-mesh): 8 to 13 s each on 4 vCPUs (Intel Xeon), summing to 48 s.", "Together these used 6.7 vCPU-minutes."]}}